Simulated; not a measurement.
{"formula": "SnGeS3", "space_group": "P2_1/c", "property": "point defect", "of": {"defect": "S on Sn's site"}, "method": {"name": "DD-RSH-CAM supercell at one k-point, with the atoms held where r²SCAN+rVV10 left them after a search in PBEsol, and corrected for its size", "program": "VASP 6.6.1, with our DFT code for the band gap and the permittivities, and pydefect 0.10.1 for the correction"}, "notes": ["Charges from +2 to 0 were calculated, in a supercell of 60 atoms whose images lie 10.1 Å apart. There, at one mean-value k-point, away from Γ, VASP relaxed eleven defect structures with PBEsol, and then, with r²SCAN+rVV10, the best at each charge that the defect held. A relaxation stops, often at its first step in the second functional, once it is predicted to gain under 4 meV more in the first or 8 meV in the second, and that gain is counted. One that runs out of steps may have up to 50 meV left. The size correction (after Kumagai and Oba) uses a static permittivity of 9 to 57 by axis.", "VASP then ran DD-RSH-CAM on three of the defect's structures and on the perfect cell, with the atoms held. Those are the states that were stable in r²SCAN or might become so, and the hybrid hasn't tested any other charge. The valence-band top is the perfect cell's highest level, moved by r²SCAN's step from its k-point to the true top, and the gap of 2.5 eV is DD-RSH-CAM's by our DFT code. These values leave out spin–orbit coupling, which hardly changes the ground state's gap. DD-RSH-CAM's share of exact exchange falls from 100% at short range to 14% at long range, which is the inverse of the crystal's electronic permittivity, and is half way between at 0.4 Å.", "Only the nearest neighbours are listed, so longer bonds may be left out.", "The remaining notes are on the crystal's structure and ground state.", "The gap in r²SCAN+rVV10 is typically 20 to 30% too narrow, by our tests."], "caution": "Some of these results are doubtful; see the notes after them.", "values": {"host_band_gap_eV": 2.45, "stable_charges": [2, 0], "further_charges_may_be_stable": true, "transition_levels": [{"charges": "+2/0", "above_valence_band_eV": 0.33, "below_conduction_band_eV": 2.12}]}, "structure": {"cell": {"a": 7.312, "b": 10.14, "c": 6.849, "beta": 105.2}, "sites": [["Sn", "4e", 0.1234, 0.0802, 0.2743], ["Ge", "4e", 0.3177, 0.7093, 0.4966], ["S", "4e", 0.0529, 0.6769, 0.9196], ["S", "4e", 0.2225, 0.5054, 0.415], ["S", "4e", 0.4907, 0.2159, 0.6873]], "relaxed_in": "r²SCAN+rVV10", "starting_structure": "a measured one from the Crystallography Open Database"}, "ground_state": {"method": "r²SCAN+rVV10", "program": "our DFT code", "energy_above_hull_meV_per_atom": 0, "magnetic_order": "none"}, "notes_on_the_results": {"notes": ["As the Fermi level rises through the gap, the defect's charge goes from +2 to 0. (+2/0) lies 0.33 eV above the valence-band top and 2.12 eV below the conduction-band bottom. It takes more than one electron at once, but there the charge +1 lies 0.04 eV higher, so near that a negative U isn't shown. No negative state was found to be stable in the gap.", "Counting from the valence-band top, the study from r²SCAN+rVV10's energies, in HSE06's gap of 2.2 eV, has (+2/+1) at 0.12 eV; (+1/0) at 0.15 eV. That puts (+2/+1) 2.05 eV and (+1/0) 2.01 eV below HSE06's conduction-band bottom.", "At a charge of +2, it has 2 S at 2.07 Å, where Sn had 5 S at 2.63 to 2.93 Å (of which 3 S are now 3.21 to 3.58 Å away), and lies 0.9 Å off the site. At a charge of 0, it has 2 S at 2.05 to 2.08 Å, where Sn had 5 S at 2.63 to 2.93 Å (of which 3 S are now 3.27 to 3.54 Å away), and lies 0.9 Å off the site.", "No run was made at a negative charge, since the search stops where PBEsol shows no level of the defect's own for more electrons, so such a state isn't ruled out.", "The remaining notes are on the crystal's structure and ground state.", "Learned potentials relaxed some other structures of this formula and put them higher, and DFT didn't calculate them, so one may still be lower."], "on_the_method": {"known_error": "This sort of defect wasn't checked systematically, but donors' levels deeper than 0.1 eV were 0.4 eV from measured ones on average, and anion vacancies' 0.2 eV."}}, "run_times": {"this_property": ["Our DFT code, r²SCAN DFPT permittivity and Born charges with their ground state (20 atoms, 32 k-points, further k-points of its own for the field's response): 51 s on 16 vCPUs (AMD EPYC).", "Our DFT code, RPA@r²SCAN dielectric matrix at one q-point with its ground state (20 atoms, 2 k-points, 2,044 empty bands, 150 eV screening cutoff): 61 s on 16 vCPUs (AMD EPYC).", "Our DFT code, DD-RSH-CAM single point (20 atoms, 24 k-points): 50 s on 32 vCPUs (AMD EPYC).", "Our DFT code, DD-RSH-CAM's screened stand-in single point with band energies (20 atoms, 24 k-points, bands at 2 k-points): 2.9 min on 32 vCPUs (AMD EPYC).", "Our DFT code, r²SCAN single point (20 atoms, 20 k-points): 8 s on 4 vCPUs (AMD EPYC).", "Our DFT code, r²SCAN single point (20 atoms, 90 k-points): 15 s on 16 vCPUs (AMD EPYC).", "Our DFT code, r²SCAN single point with band energies, 2 runs (20 atoms, 20 k-points): 9 s (bands at 30 k-points) and 16 s (bands at 78 k-points) on 16 vCPUs (AMD EPYC).", "Our DFT code, r²SCAN single point with band energies (20 atoms, 20 k-points, bands at 10 k-points): 10 s on 4 vCPUs (AMD EPYC).", "Our DFT code, HSE06 single point with band energies (20 atoms, 24 k-points, bands at 2 k-points): 2.1 min on 32 vCPUs (AMD EPYC).", "Our DFT code, r²SCAN single point with band energies (20 atoms, 40 k-points, bands at 4 k-points): 20 s on 4 vCPUs (AMD EPYC).", "Our DFT code, r²SCAN DFPT Γ-point phonons, permittivity and Born charges with their ground state (20 atoms, 32 k-points, further k-points of its own for the field's response): 88 s on 16 vCPUs (AMD EPYC).", "Our DFT code, r²SCAN DFPT Γ-point phonons with their ground state (20 atoms, 120 k-points): 2.5 min on 16 vCPUs (AMD EPYC).", "pydefect, finite-size charge corrections, 10 runs: 2 to 3 s each on 4 vCPUs (AMD EPYC), summing to 27 s.", "Its runs, timed or not, include those on the perfect crystal, and the semilocal search for the defect's structures."]}}